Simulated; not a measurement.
{"formula": "C7H6Cl2N4", "space_group": "P2_1/c", "property": "point defect", "of": {"defect": "Cl vacancy", "site": ["Cl", "4e", 0.2059, 0.5389, 0.8433]}, "method": {"name": "HSE06 supercell at one k-point, with the atoms held where r²SCAN+rVV10 left them after a search in PBEsol, and corrected for its size", "program": "VASP 6.6.1, with our DFT code for the band gap and the permittivities, and pydefect 0.10.1 for the correction", "known_error": "Seven anion vacancies' levels were 0.5 eV from measured ones on average."}, "notes": ["The remaining notes are on the crystal's structure and ground state.", "In a crystal of molecules, the gap in r²SCAN+rVV10 was typically 35 to 45% narrower than by G₀W₀ in our tests."], "caution": "Some of these results are doubtful; see the notes after them.", "values": {"stable_charges": null, "transition_levels": null}, "structure": {"cell": {"a": 4.127, "b": 10.005, "c": 21.21, "beta": 98.42}, "sites": [["C", "4e", 0.0611, 0.0022, 0.418], ["C", "4e", 0.0725, 0.0125, 0.9248], ["C", "4e", 0.1717, 0.0027, 0.1258], ["C", "4e", 0.1542, 0.1389, 0.4378], ["C", "4e", 0.1704, 0.1426, 0.9438], ["C", "4e", 0.2816, 0.1366, 0.1513], ["C", "4e", 0.3112, 0.6176, 0.6553], ["H", "4e", 0.1573, 0.2154, 0.1216], ["H", "4e", 0.1809, 0.5678, 0.9532], ["H", "4e", 0.2032, 0.0113, 0.5908], ["H", "4e", 0.1988, 0.5719, 0.4496], ["H", "4e", 0.2301, 0.1488, 0.2001], ["H", "4e", 0.5456, 0.1496, 0.1531], ["N", "4e", 0.0108, 0.2481, 0.9107], ["N", "4e", 0.2315, 0.74, 0.6387], ["N", "4e", 0.3879, 0.1742, 0.4842], ["N", "4e", 0.4001, 0.19, 0.9887], ["Cl", "4e", 0.2059, 0.5389, 0.8433], ["Cl", "4e", 0.3892, 0.1036, 0.7794]], "relaxed_in": "r²SCAN+rVV10", "starting_structure": "a measured one from the Crystallography Open Database"}, "ground_state": {"method": "r²SCAN+rVV10", "program": "our DFT code", "energy_above_hull_meV_per_atom": 360, "magnetic_order": "none"}, "notes_on_the_results": {"notes": ["Charges from +3 to −1 were calculated, in a supercell of 228 atoms whose images lie 10.0 Å apart. There, at one mean-value k-point, away from Γ, VASP relaxed nine defect structures with PBEsol, and then, with r²SCAN+rVV10, the best at each charge that the defect held. A relaxation stops, often at its first step in the second functional, once it is predicted to gain under 4 meV more in the first or 8 meV in the second, and that gain is counted. One that runs out of steps may have up to 50 meV left. The size correction (after Kumagai and Oba) uses a static permittivity of 2.7 to 3.8 by axis. Of two sites it is on the one that is lowest at a charge of +1, by 1.89 eV in PBEsol. Its other charges were started only there, and on another site its levels may differ.", "VASP then ran HSE06 on three of the defect's structures and on the perfect cell, with the atoms held. Those are the states that were stable in r²SCAN or might become so, and the hybrid hasn't tested any other charge. The valence-band top is the perfect cell's highest level, moved by r²SCAN's step from its k-point to the true top, and the gap of 3.6 eV is HSE06's by our DFT code.", "Its levels in HSE06 aren't settled, since not every run finished soundly.", "Counting from the valence-band top, the study from r²SCAN+rVV10's energies, in the same gap, has (+1/0) at 0.85 eV; (0/−1) at 3.62 eV.", "These further numbers aren't settled. By HSE06's own states, at +1 and 0, (+1/0) lies 0.92 eV above the valence-band top.", "The remaining notes are on the crystal's structure and ground state.", "Its volume ends 6% smaller than in the measured structure from which it began. The calculation leaves out thermal and zero-point expansion."]}, "run_times": {"this_property": ["Our DFT code, r²SCAN single point, 2 runs (76 atoms): 12 s (12 k-points) and 17 s (48 k-points) on 16 vCPUs (Intel Xeon).", "Our DFT code, r²SCAN single point with band energies, 4 runs (76 atoms): from 11 s (12 k-points, bands at 8 k-points) to 31 s (12 k-points, bands at 42 k-points) on 16 vCPUs (Intel Xeon), summing to 70 s.", "Our DFT code, HSE06 single point with band energies (76 atoms, 10 k-points, bands at 2 k-points): 4.5 min on 32 vCPUs (Intel Xeon).", "Our DFT code, r²SCAN DFPT Γ-point phonons, permittivity and Born charges with their ground state (76 atoms, 20 k-points, further k-points of its own for the field's response): 4.7 min on 16 vCPUs (Intel Xeon).", "pydefect, finite-size charge corrections, 9 runs: 3 to 5 s each on 4 vCPUs, summing to 32 s.", "Its runs, timed or not, include those on the perfect crystal, and the semilocal search for the defect's structures."]}}